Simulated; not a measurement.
{"formula": "CsYbGaTe3", "space_group": "Cmcm", "property": "electric field gradients and quadrupole couplings", "method": {"name": "r²SCAN+rVV10", "program": "dft", "known_error": "In our tests on 74 crystals, none a known magnet or with a U, 83 quadrupole couplings lay typically 10% from the measured ones, but small ones can be far off, and in four salts with nearly degenerate d orbitals Fe's Mössbauer splittings were mostly 1.6 to 3 times too large."}, "notes": ["The gradients are for atoms at rest. Vzz is the tensor's principal value of largest size. A coupling is the size of eQVzz/h, for the isotope's tabulated quadrupole moment Q (Stone, IAEA, INDC(NDS)-0833, 2021). A site's number counts its element's sites in the structure's order.", "Spin–orbit coupling is left out, which can move the gradients at and beside Yb and Te. In our tests it moved some heavy elements' by next to nothing, and Bi's in Bi₂Se₃ by over half.", "The gradients are those of the magnetic state, whose order, uneven filling of the orbitals or slight distortion can give a site a gradient or an asymmetry that the structure's symmetry forbids. Where it makes a site's atoms differ, the largest is given. An NQR line leaves out the hyperfine field of that order, which would split it.", "The remaining notes are on the crystal's structure and ground state.", "r²SCAN binds trivalent Yb too weakly, by about 0.6 eV for each Yb atom beyond its usual error, and divalent YbCl₂ by 0.4, in our tests against measurement.", "r²SCAN+rVV10 can give a metal moments that are too large, or that the real one lacks, and can choose the wrong order."], "caution": "Some of these results are doubtful; see the notes after them.", "values": {"sites": {"Cs": {"Vzz_1e21_V_per_m2": 2.47, "asymmetry": 0.22, "isotope": "133Cs", "quadrupole_coupling_size_MHz": 0.204, "highest_NQR_line_MHz": 0.044}, "Yb": {"Vzz_1e21_V_per_m2": null}, "Ga": {"Vzz_1e21_V_per_m2": 4.79, "asymmetry": 0.97, "Vzz_axis": "along a", "isotope": "69Ga", "quadrupole_coupling_size_MHz": 19.8, "highest_NQR_line_MHz": 11.4}, "Te1": {"Vzz_1e21_V_per_m2": 35.5, "asymmetry": 0.68}, "Te2": {"Vzz_1e21_V_per_m2": 41.0, "asymmetry": 0.01}}}, "structure": {"cell": {"a": 4.489, "b": 16.686, "c": 11.778}, "sites": [["Cs", "4c", 0, 0.2568, 0.25], ["Yb", "4a", 0, 0, 0], ["Ga", "4c", 0, 0.5401, 0.25], ["Te", "4c", 0, 0.9441, 0.25], ["Te", "8f", 0, 0.376, 0.5622]], "relaxed_in": "r²SCAN+rVV10", "starting_structure": "a calculated one from the Open Quantum Materials Database"}, "ground_state": {"method": "r²SCAN+rVV10", "program": "dft", "energy_above_hull_meV_per_atom": 28, "magnetic_order": "ferromagnetic", "kind_of_order_is_decided_in_this_method": false}, "notes_on_the_results": {"notes": ["In 10²¹ V/m², Vzz comes out as +2.44 (asymmetry 0.84) at Yb. That isn't given as a value, since the f shell may be partly filled, and this calculation can't be relied on for which of its orbitals are filled.", "By Löwdin's projections, Ga's p orbital along the axis of Vzz holds 0.59 electrons, and the two across it 0.65 each on average. These counts move charge from anions to cations, so they compare only between sites with like neighbours, and to about 0.03 electron. In our tests an imbalance of under 0.2 electron followed the gradient poorly.", "At Cs, Te1 and Te2, a coarser mesh of k-points may change the gradient by up to a quarter, or by 0.04 × 10²¹ V/m² where it is small.", "Where the asymmetry is near 1, Vzz's sign and axis say little.", "The remaining notes are on the crystal's structure and ground state.", "The magnetic order is undecided, since the lowest states are too close to rank with confidence.", "r²SCAN puts ytterbium's filled 4f states too high, which often closes a gap, and then makes its magnetic order unreliable. In that functional the crystal's electrons nearly fill whole bands, so the real one may well be a semiconductor.", "Spin–orbit coupling takes the ground state's density of states at the Fermi level from 0.70 to 1.44 per eV per atom. So large a change may come from a sharp peak, and is then unreliable.", "Its moment on Yb probably comes from its 4f states lying too high, since divalent Yb has none."]}, "run_times": {"this_property": ["r²SCAN+rVV10 single point with electric field gradients, 2 runs (12 atoms, spin-polarised): 2.5 min (240 k-points) and 3.3 min (432 k-points) on 16 vCPUs (Intel Xeon).", "r²SCAN+rVV10 single point (12 atoms, 320 k-points, spin-polarised): 4.5 min on 16 vCPUs (Intel Xeon).", "Together these used 2.7 vCPU-hours."]}}